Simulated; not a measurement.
{"formula": "RbNpTaO6", "space_group": "Imma", "property": "band gap", "method": {"name": "HSE06, without phonons or spin–orbit coupling", "program": "dft", "known_error": "We have no test on such magnets, and in our tests on four magnetic dioxides of actinides HSE06 missed the measured gap by 0.3 eV on average."}, "notes": ["Whether the gap is direct is judged in the zone of the magnetic cell, which is twice as large as the crystal's primitive cell and folds its bands.", "Spin–orbit coupling, which is left out, splits a partly filled f shell, and may change this gap markedly.", "The remaining notes are on the crystal's structure and ground state.", "A partly filled 5f shell has several states in r²SCAN, and a calculation can end in one that is up to 0.1 eV per atom above the lowest, with another gap and another ranking of the magnetic orders.", "The ground state's moments on neptunium are the spins alone, without the orbital moments that spin–orbit coupling brings. The real moments on neptunium, and their order, may be quite different, or they may vanish.", "r²SCAN puts the filled 5f levels of neptunium too high and the empty ones too low, so the real gap may be much wider than r²SCAN's, as it was by 1.5 to 2 eV in our tests of three dioxides.", "r²SCAN can choose the wrong magnetic order, or give one to a crystal that really has none."], "caution": "The crystal's structure or ground state is in some doubt; see the notes after the results.", "values": {"band_gap_eV": 3.43, "gap_type": "direct", "least_direct_gap_eV": 3.43, "band_gap_with_spin_orbit_eV": null}, "structure": {"cell": {"a": 7.413, "b": 7.768, "c": 10.662}, "sites": [["Rb", "4e", 0, 0.25, 0.6071], ["Np", "4a", 0, 0, 0], ["Ta", "4c", 0.25, 0.25, 0.25], ["O", "4e", 0, 0.25, 0.3069], ["O", "4e", 0, 0.25, 0.9255], ["O", "16j", 0.1958, 0.0669, 0.1248]], "relaxed_in": "r²SCAN", "starting_structure": "a calculated one from the Alexandria database"}, "ground_state": {"method": "r²SCAN", "program": "dft", "energy_above_hull_meV_per_atom": 24, "band_gap_eV": 1.92, "band_gap_with_spin_orbit_eV": 1.6, "magnetic_order": "antiferromagnetic"}, "notes_on_the_results": {"notes": ["HSE06 with spin–orbit coupling isn't set up here for magnets. The change that the coupling makes in r²SCAN would leave a gap of 3.11 eV, but what it does to this partly filled shell there needn't hold in HSE06.", "The remaining notes are on the crystal's structure and ground state.", "The ground state's band edges weren't searched for again with spin–orbit coupling, so its gap with that may be too wide."]}, "run_times": {"this_property": ["HSE06 single point with band energies, 2 runs (36 atoms, 18 k-points, bands at 7 k-points, spin-polarised): 7.5 to 16 min each on 32 vCPUs (Intel Xeon).", "PBEsol+U single point, 2 runs (36 atoms, 4 k-points, spin-polarised): 34 to 39 s each on 4 vCPUs (Intel Xeon).", "PBEsol+U search for the lowest filling of the orbitals (36 atoms, 4 k-points, spin-polarised, light settings): 1.8 min on 4 vCPUs (Intel Xeon).", "Together these used 13 vCPU-hours."]}}